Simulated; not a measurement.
{"formula": "Ba2AsP", "space_group": "Cm", "property": "band gap", "method": {"name": "HSE06, without phonons or spin–orbit coupling, but for the values that name the coupling", "program": "dft", "known_error": "In our tests on 27 semiconductors to which it gave under 1 eV, HSE06 missed the measured gap by 0.2 eV on average."}, "notes": ["The change that spin–orbit coupling makes to the gap is from HSE06 made self-consistent with it.", "Coordinates of k are in the reciprocal axes of the conventional cell."], "values": {"band_gap_eV": 0.42, "gap_type": "direct", "valence_top_at": "zone-boundary point k = (1, 0, 0)", "conduction_bottom_at": "zone-boundary point k = (1, 0, 0)", "least_direct_gap_eV": 0.42, "band_gap_with_spin_orbit_eV": 0.42, "gap_type_with_spin_orbit": "indirect, but nearly direct", "conduction_bottom_with_spin_orbit_at": "near k = (0.87, 0, −0.07)", "least_direct_gap_with_spin_orbit_eV": 0.43}, "structure": {"cell": {"a": 11.347, "b": 4.523, "c": 5.01, "beta": 98.75}, "sites": [["Ba", "2a", 0, 0, 0], ["Ba", "2a", 0.2546, 0, 0.4571], ["As", "2a", 0.543, 0, 0.5574], ["P", "2a", 0.7149, 0, 0.8945]], "relaxed_in": "r²SCAN+rVV10", "starting_structure": "a calculated one from the Alexandria database"}, "ground_state": {"method": "r²SCAN+rVV10", "program": "dft", "energy_above_hull_meV_per_atom": 64, "band_gap_eV": 0.16, "magnetic_order": "none"}, "notes_on_the_results": {"notes": ["The conduction bands are as low at a point near k = (0.87, 0, −0.07), to within 0.01 eV."]}, "run_times": {"this_property": ["HSE06 single point with band energies, 2 runs (4 atoms, 120 k-points, bands at 5 k-points): 13 to 15 s each on 16 vCPUs (AMD EPYC).", "r²SCAN+SOC single point with band energies (4 atoms, 100 k-points, with a search for the band edges over many further k-points): 10 s on 16 vCPUs (AMD EPYC).", "HSE06+SOC single point with band energies, 2 runs (4 atoms, 120 k-points): 64 s (bands at 1 k-point) and 1.7 min (bands at 5 k-points) on 16 vCPUs (AMD EPYC).", "r²SCAN single point, 2 runs (4 atoms): 6 s (72 k-points) and 13 s (360 k-points) on 4 vCPUs (AMD EPYC).", "r²SCAN single point with band energies, 5 runs (4 atoms, 192 k-points): from 10 s (bands at 11 k-points) to 18 s (bands at 258 k-points) on 4 vCPUs (AMD EPYC), summing to 60 s.", "Together these used 60 vCPU-minutes."]}}